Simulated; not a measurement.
{"material": "amorphous Zr₆₀La₄₀ oxynitride with 30% N", "nominal_atomic_percent": {"La": 15.59, "N": 18.31, "O": 42.71, "Zr": 23.39}, "how_its_cells_were_made": "The learned potential PET-MAD-S 1.6 cooled 6 melts of about 100 atoms (starting temperature 3900 to 4300 K) at 85 to 95 K/ps, with its pressure corrected to DFT's, to 45% of their starting temperature, and then to 300 K in a few ps. VASP, in r²SCAN+rVV10 without spin, then relaxed each glass's atoms and volume at 0 K. Springs kept the hot anions from pairing. So fast a quench leaves more disorder than a real glass has, and the composition may really crystallise or unmix.", "cells": 6, "density": {"method": "The volume that VASP's r²SCAN+rVV10 gave after the learned potential's quench.", "known_error": "It was 4% from the measured density (root mean square) in 45 oxide glasses and dense films.", "g_per_cm3": 5.73}, "thermal_conductivity": {"method": "Calculated by the harmonic theory of Allen and Feldman, in r²SCAN+rVV10 without spin, by our plane-wave PAW DFT code. That relaxed each cell's atoms again at its volume, to 0.003 eV/Å, and found its force constants by perturbation theory, at 500 eV and Γ. They were interpolated to 4×4×4 wavevectors, with the long-ranged forces of the Born charges. A mode's diffusivity sums its couplings to the others by the heat flux, and we gave that sum's delta function a Gaussian's standard deviation of 0.97 to 0.99 meV, which is four spacings of the lower half of the modes. The modes have Bose–Einstein statistics, and the structure is frozen at every temperature. Anharmonicity, the long free paths of sound waves, any electrons' heat and a film's interfaces are left out.", "known_error": "It usually reads low, and it failed its check on films. For about 55 bulk oxide glasses at room temperature, it gave a median 0.8 of the measured value, and 0.65 to 1.1 for eight in ten. About a quarter of those were measured as diffusivities, which we multiplied by our own heat capacities. For 19 oxide and nitride films the median was 0.8 too, but that range was 0.5 to 1.6, and it predicted the changes between one laboratory's films no better than assuming none. In–Zn and In–Ga–Zn oxides read 0.45 to 0.75, and no oxide of Hf or Zr could be checked. Other temperatures are nearly unchecked, and the cold values can be much lower still, as Si₃N₄'s was at 100 K.", "numerical_tests": "In tests on three to fourteen oxide cells each, other k-points, a higher cutoff or HSE06 moved the value at 300 K by under 2%. Twice the atoms moved Al₂O₃'s by 2%, and SiO₂'s by −1 ± 8%. VASP's force constants, with our own sum, agreed within 3% in two cells.", "at_300_k_w_per_m_k": 0.786, "its_standard_error_over_the_cells": 0.007, "by_cell_at_300_k_w_per_m_k": {"1": 0.795, "2": 0.805, "3": 0.8, "4": 0.763, "5": 0.784, "6": 0.77}, "thermal_diffusivity_at_300_k_mm2_per_s": 0.362, "by_temperature_w_per_m_k": {"100 K": 0.414, "150 K": 0.563, "200 K": 0.667, "250 K": 0.738, "300 K": 0.786, "400 K": 0.845, "500 K": 0.876, "600 K": 0.894}}, "minimum_thermal_conductivity": {"method": "Cahill and Pohl's formula, for comparison, with the speeds of sound from Voigt's averages of VASP's r²SCAN+rVV10 elastic constants. For those a learned potential proposed how the ions follow a strain.", "known_error": "For about 75 oxides and nitrides, the value at 300 K was a median 1.0 times the measured one, and 0.7 to 1.6 for eight in ten. Such cells' Young's moduli average about a fifth under the measured ones, so the speeds are probably a tenth low.", "longitudinal_and_transverse_speeds_km_per_s": [5.16, 2.64], "at_300_k_w_per_m_k": 0.85, "at_high_temperature_w_per_m_k": 0.95}, "thermodynamics": {"method": "Our harmonic sums over the same r²SCAN+rVV10 modes of our DFT code, at constant volume.", "known_error": "They weren't checked against measurements. They leave out anharmonicity, expansion, the glass transition and the configurational entropy.", "heat_capacity_j_per_g_k": {"100 K": 0.17, "150 K": 0.25, "200 K": 0.309, "250 K": 0.35, "300 K": 0.379, "400 K": 0.415, "500 K": 0.434, "600 K": 0.446}, "vibrational_entropy_at_300_k_j_per_k_and_mole_of_atoms": 22.2, "zero_point_energy_mev_per_atom": 60.3}, "vibrations": {"method": "Our sums over the same harmonic r²SCAN+rVV10 modes and Allen–Feldman diffusivities of our DFT code, with the cells pooled. A participation ratio is 1 where all atoms share a mode's energy equally.", "known_error": "They weren't checked against measurements. In four cells of various glasses, VASP's wavenumbers agreed within about 5 cm⁻¹ (root mean square). So small a cell describes the lowest band poorly, and overstates a localised mode's participation ratio.", "columns": ["per cent of the modes", "their mean diffusivity in mm²/s", "per cent of the conductivity at 300 K", "their mean participation ratio at Γ", "per cent of the infrared intensity at Γ, by the Born charges of every cell"], "by_wavenumber_per_cm": {"0 to 50": [2.1, 0.87, 6.2, 0.2, 0.2], "50 to 100": [8.9, 0.512, 15.6, 0.23, 1.3], "100 to 150": [11.3, 0.429, 16.3, 0.3, 2.5], "150 to 200": [10.0, 0.362, 11.8, 0.38, 5.6], "200 to 250": [9.2, 0.314, 9.1, 0.39, 7.9], "250 to 300": [9.0, 0.288, 7.8, 0.38, 11.2], "300 to 350": [8.5, 0.31, 7.5, 0.36, 16.5], "350 to 400": [7.7, 0.315, 6.5, 0.34, 14.8], "400 to 450": [7.4, 0.31, 5.7, 0.32, 12.4], "450 to 500": [6.4, 0.315, 4.6, 0.29, 10.0], "500 to 550": [5.6, 0.293, 3.5, 0.29, 7.1], "550 to 600": [4.1, 0.295, 2.3, 0.29, 4.3], "600 to 650": [2.8, 0.27, 1.3, 0.23, 2.1], "650 to 700": [2.9, 0.247, 1.1, 0.19, 1.4], "700 to 750": [2.4, 0.147, 0.5, 0.13, 1.1], "750 to 800": [1.2, 0.101, 0.1, 0.06, 1.0], "800 to 850": [0.5, 0.042, 0.0, 0.03, 0.3], "850 to 900": [0.1, 0.032, 0.0, 0.02, 0.1]}}, "dielectric_response": {"method": "Perturbation theory in r²SCAN+rVV10 by our DFT code, on a shifted 2×2×2 mesh, with the ions' part from the harmonic modes at Γ. One soft mode can dominate that part in a cell, so these are medians over every cell.", "known_error": "These weren't themselves checked against measurements. In 356 oxide cells both constants were a median 2% above those of a method in VASP, whose static constant erred by about 25% against measured oxides. That one was 1.6 to 1.8 times too high for five of nine films with much La or Zr, and only 0.4 to 0.6 of the four highest measured constants, those of Nb₂O₅, SrTa₂O₆, LaLuO₃ and a bismuth borate.", "electronic_dielectric_constant": 5.31, "static_dielectric_constant": 27.3, "mean_born_charges_e": {"La": 4.21, "N": -3.31, "O": -2.74, "Zr": 4.76}}, "run_times": ["r²SCAN+rVV10 relaxation, perturbation theory with a field and Allen–Feldman sums in our DFT code, 6 runs (100 atoms): 607 to 755 s each on 16 vCPUs (AMD EPYC)."]}